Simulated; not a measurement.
{"formula": "K6OBr2Cl2", "space_group": "C2/m", "property": "refractive index and optical absorption", "method": {"name": "r²SCAN+rVV10 by independent particles, moved to HSE06's gap, without excitons, local fields, phonons or spin–orbit coupling", "program": "dft", "known_error": "In our tests on 54 crystals with direct gaps over 1.2 eV, it missed the refractive index measured below the gap by 3% on average, while Abbe numbers were about a quarter too high, and absorption near the edge was often only half the measured."}, "notes": ["The onsets share the error of HSE06's gap. In our tests on 150 semiconductors to which it gave 1 to 4 eV, HSE06 missed the measured gap by 0.3 eV on average, and was up to about 1 eV too narrow in ionic ones.", "The remaining notes are on the crystal's structure and ground state.", "The gap in r²SCAN+rVV10 is typically 20 to 30% too narrow, by our tests."], "structure": {"cell": {"a": 7.776, "b": 12.718, "c": 7.76, "beta": 109.79}, "sites": [["K", "4i", 0.1991, 0, 0.7944], ["K", "8j", 0.2095, 0.1513, 0.2031], ["O", "2a", 0, 0, 0], ["Br", "4h", 0, 0.1829, 0.5], ["Cl", "4g", 0, 0.3428, 0]], "relaxed_in": "r²SCAN+rVV10", "starting_structure": "a calculated one from the Alexandria database"}, "values": {"refractive_index_at_long_wavelengths": 1.55, "electronic_permittivity": 2.41, "refractive_index_at_589_nm": 1.58, "refractive_index_at_589_nm_by_polarisation": {"along b": 1.57, "nearly perpendicular to the bc plane": 1.58, "at 7° from c": 1.59}, "birefringence_at_long_wavelengths": 0.009, "birefringence_at_589_nm": 0.017, "abbe_number": 20, "onset_of_direct_absorption_at_1_per_μm_eV": 2.92, "onset_above_band_gap_eV": 0.12, "onset_of_direct_absorption_at_10_per_μm_eV": 5.7, "direct_absorption_at_589_nm_per_μm": 0, "efficiency_of_an_ideal_solar_cell_0.5_μm_thick_by_direct_absorption_percent": 5.0}, "ground_state": {"method": "r²SCAN+rVV10", "program": "dft", "energy_above_hull_meV_per_atom": 42, "magnetic_order": "none"}, "notes_on_the_results": {"notes": ["Every transition is moved up by 1.00 eV, which makes the least direct gap 2.81 eV, as in HSE06. That is also its band gap.", "The transition across r²SCAN+rVV10's least direct gap, at Γ, is weak: its Kane energy 2|p|²/m is 0.14 eV, as a mean over polarisations. The first transition at that point whose mean Kane energy is 1 eV or more lies 2.81 eV higher.", "Some polarisation reaches 1 per μm at 2.84 eV, and at 2.98 eV all of them do, a spread of 0.14 eV. The first polarisation lies at 27° from c and the last along b, 90° apart.", "Up to 10 eV, the mean ε₂, smoothed by 0.1 eV, has peaks of 0.35 at 3.6 eV, 0.46 at 5.0 eV, 0.79 at 6.1 eV and 2.8 at 9.1 eV.", "Sunlight (AM1.5G) offers 3.0 mA/cm² above the band gap of 2.81 eV, of which a film 500 nm thick on a mirror, with no reflection at its front, absorbs 2.2. With only the radiative loss of a perfect absorber with that gap, a film's efficiency would be 5.0%."]}, "run_times": {"this_property": ["HSE06 single point with band energies (11 atoms, 3×3×3 k-mesh, bands at 5 k-points): 9 s on 16 vCPUs (AMD EPYC).", "r²SCAN+rVV10 single point with independent-particle optics (11 atoms, 60 k-points, 107 bands, k·p interpolation between the k-points): 99 s on 4 vCPUs (Intel Xeon).", "r²SCAN+rVV10 single point with independent-particle optics (11 atoms, 60 k-points, 1 k-point for the optics, 22 empty bands): 64 s on 4 vCPUs (Intel Xeon).", "Together these used 13 vCPU-minutes."]}}